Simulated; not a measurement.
{"formula": "TaMo2Te6", "space_group": "C2/m", "property": "relaxed structure and formation energy", "method": {"name": "r²SCAN+rVV10", "program": "dft", "known_error": "On layered crystals in our tests, it missed measured formation enthalpies by 0.08 eV per atom and volumes by 1.9% on average. Its competing phases and elements may have used any of our builds. Put on one zero, their energies agreed within 0.13 meV per atom in nine of ten, but about one magnetic run in fifty ended in another state."}, "notes": ["A learned potential took the relaxation's first steps, and DFT finished it. No distortion of lower symmetry was looked for, except any that an order of spins or orbitals brings, so the crystal may be unstable against one.", "The values with spin–orbit coupling rest on a further run, with no atom moved and the spins started along c. All the others leave it out.", "The hull is built from a list of measured and predicted phases of these elements, in the same method. Most of those were relaxed by a learned potential and then loosely by DFT, which in a few left the potential's cell as it was.", "In our tests the cohesive energies of 22 transition metals missed by 0.4 eV per atom on average, and a compound carries its elements' errors in proportion.", "The states at the Fermi level are averaged over about 0.1 eV.", "A label such as Te1 counts that element's sites, in the structure's order.", "The formation energy is relative to bcc Ta, bcc Mo and trigonal Te.", "Our list of phases has no other structure of this formula, so none was compared."], "caution": "Some of these results are doubtful; see the notes after them.", "structure": {"cell": {"a": 15.524, "b": 3.575, "c": 9.648, "beta": 117.17}, "sites": [["Ta", "2a", 0, 0, 0], ["Mo", "4i", 0.3643, 0, 0.7121], ["Te", "4i", 0.0111, 0, 0.3032], ["Te", "4i", 0.2929, 0, 0.3857], ["Te", "4i", 0.3535, 0, 0.9756]], "relaxed_in": "r²SCAN+rVV10", "before_relaxation": {"source": "a calculated one from the Open Quantum Materials Database", "space_group": "C2/m", "cell": {"a": 15.748, "b": 3.573, "c": 9.677, "beta": 117.35}, "sites": [["Ta", "2a", 0, 0, 0], ["Mo", "4i", 0.3641, 0, 0.7119], ["Te", "4i", 0.0123, 0, 0.305], ["Te", "4i", 0.2916, 0, 0.3846], ["Te", "4i", 0.3545, 0, 0.9774]]}}, "values": {"formation_energy_eV_per_atom": -0.287, "energy_above_hull_meV_per_atom": 60, "cohesive_energy_eV_per_atom": 4.22, "band_gap_eV": 0.0, "states_at_fermi_level_per_eV_per_atom": 0.21, "unenhanced_sommerfeld_coefficient_mJ_per_K2_per_mol_of_atoms": 0.5, "density_g_per_cm3": 7.94, "volume_Å3_per_atom": 26.46, "magnetic_order": "antiferromagnetic", "kind_of_order_is_decided_in_this_method": false, "net_moment_μB_per_formula_unit": 0.0, "formation_energy_with_spin_orbit_eV_per_atom": -0.282, "band_gap_with_spin_orbit_eV": 0.0, "states_at_fermi_level_with_spin_orbit_per_eV_per_atom": 0.2, "dimensions_of_bonding": 2, "is_polar": false, "nearest_neighbours_Å": {"Mo–Te": 2.62, "Ta–Te": 2.82}, "neighbours": {"Ta": "6 Te (4 at 2.82 and 2 at 2.85 Å), 4 Mo at 3.16 Å and 2 Ta at 3.57 Å [TaTe₆ octahedron, angles 76 to 104°]", "Mo": "6 Te (1 at 2.62, 2 at 2.69 and 3 at 2.82 Å) and 2 Ta at 3.16 Å [MoTe₆ octahedron, angles 78 to 115°]", "Te1": "2 Mo at 2.69 Å and 1 Ta at 2.85 Å", "Te2": "3 Mo at 2.82 Å", "Te3": "1 Mo at 2.62 Å and 2 Ta at 2.82 Å"}, "shortest_distances_of_other_pairs_Å": {"Mo–Mo": 3.57}, "lowest_mixture_of_other_formulas": [{"formula": "MoTe2", "space_group": "P6_3/mmc", "share_of_atoms": 0.667, "formation_energy_eV_per_atom": -0.306, "structure_is_from": "the Materials Project"}, {"formula": "TaTe2", "space_group": "C2/m", "share_of_atoms": 0.333, "formation_energy_eV_per_atom": -0.428, "structure_is_from": "the Materials Project"}], "energy_above_that_mixture_meV_per_atom": 60}, "notes_on_the_results": {"notes": ["Through its 6 Te, Ta shares edges with 2 Ta and 4 Mo. Through its 6 Te, Mo shares edges with 2 Ta and 4 Mo.", "The strongest bonds, judged by their lengths, form layers, and the shortest contact between those is Te–Te at 3.89 Å.", "The magnetic order is undecided, since the lowest states are too close to rank with confidence. Only some starts reach its moments, and DFT often gives such a metal moments that the real one lacks, so this one's may not be real.", "It has no gap, as the valence and conduction bands overlap, by at least 0.23 eV.", "With spin–orbit coupling it has no gap, as the valence and conduction bands overlap by at least 0.21 eV. Without it there is none, as they overlap by at least 0.23 eV. The two overlaps come from different k-points, so a change in them needn't all be the coupling's."]}, "run_times": {"relaxation_and_ground_state": ["The learned potential PET-MAD, first guess at the structure, which DFT may not use (9 atoms): 18 s on 4 vCPUs (AMD EPYC).", "r²SCAN+rVV10 single point, 5 runs (9 atoms): from 13 s (144 k-points, light settings) to 18 s (60 k-points, spin-polarised) on 4 vCPUs (AMD EPYC), summing to 75 s.", "r²SCAN+rVV10 single point, 14 runs (spin-polarised, light settings): from 8 s (9 atoms, 144 k-points) to 31 s (18 atoms, 80 k-points) on 16 vCPUs (AMD EPYC), summing to 4.5 min.", "r²SCAN+rVV10 relaxation, 3 runs: from 15 s (9 atoms, 400 k-points, 2 steps) to 2.7 min (18 atoms, 200 k-points, spin-polarised, 5 steps) on 16 vCPUs (AMD EPYC), summing to 3.3 min.", "r²SCAN+rVV10 single point with band energies, 3 runs (18 atoms, 200 k-points, spin-polarised): from 88 s (bands at 38 k-points) to 2.5 min (bands at 294 k-points) on 16 vCPUs (AMD EPYC), summing to 5.5 min.", "r²SCAN+rVV10 single point with density of states (18 atoms, 45 k-points, 360-point k-mesh for the density of states, spin-polarised): 48 s on 16 vCPUs (AMD EPYC).", "r²SCAN+rVV10+SOC single point with density of states (18 atoms, 45 k-points, 360-point k-mesh for the density of states): 3.9 min on 16 vCPUs (AMD EPYC).", "r²SCAN+rVV10+SOC single point with band energies (18 atoms, 45 k-points, bands at 15 k-points): 75 s on 16 vCPUs (AMD EPYC).", "Together these used 5.2 vCPU-hours."]}}